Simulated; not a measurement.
{"material": "amorphous SiO₂/largely crystalline HfO₂ with an oxide layer of 50% B and 50% P", "family": "dipole layers between amorphous silica and largely crystalline hafnia", "design": {"dopant": "P", "codopant": "B", "share": 50}, "added_cations_1e14_per_cm2": {"B": 3.63, "P": 3.63}, "method": "Learned potentials made this structure. NEP89 quenched the two films, and PET-MAD relaxed them, and then, with every mass set to 25 u, melted the middle of the stack at 5000 K, held it at 3200 K for 4.5 ps, cooled it to 1400 K in 9 ps and then to 100 K, and relaxed it. r²SCAN at 500 eV (PAW, Γ point, dipole correction) then relaxed it for up to 12 steps, towards 0.12 eV/Å. Atoms tagged 0 stayed where the potentials put them, and those tagged 2 moved as one body. The undoped stacks' and crystalline oxides' values were calculated beforehand in the DFT code, with the same PAW files. A threshold shift is the vacuum step of a blank, which is the same stack with a layer of HfO₂, less this stack's. In trials with P alone, no chain of bonds joined the silica to the hafnia in 3 of 16 cells. The shift of such a cell is that of two separate faces with the oxide between them, and not of a bonded gate stack.", "check_against_measurements": "This method missed its check: for six elements, differences between mean shifts were 0.32 V off, where 0.25 was allowed and predicting no change gives 0.44. That supports a large change's direction, and not its size. The other quantities are unchecked. No measured shift was compared for B. No measured shift was compared for P.", "limits": "There is no silicon channel, gate metal or fixed charge, and the layer was put at the interface by hand. The potentials have no explicit long-range electrostatics. PET-MAD's energies favour large dipoles more than r²SCAN's do, so it probably exaggerates differences between layers. The slab's free faces can set its gap. The melt's height is fixed by an assumed volume for each oxide, which the added thickness mostly repeats.", "note": "This is one small glass. Its step scatters from glass to glass by 0.6 to 1.2 V, depending on the layer, so only the mean of many is a prediction. A state's shares are as the DFT code divides it among the atoms, and another division would give other shares.", "zero_of_the_shifts": "The blank only adds HfO₂ to HfO₂, which should shift nothing, yet its vacuum step lies 0.26 ± 0.05 V from that of the stack with no layer, for an unknown cause. So the zero of these shifts is unsure by about that much, and those from the blank were mostly more negative than the measured ones.", "threshold_shift_of_all_cells_V": {"mean": -0.343, "standard_error": 0.113, "cells": 126, "mean_from_the_stack_with_no_layer": -0.078}, "r2SCAN": {"vacuum_step_hafnia_less_silica_eV": -0.169, "slab_gap_eV": 3.942, "highest_filled_state_shares": {"O": 0.96, "Si": 0.0, "Hf": 0.04, "P": 0.0, "B": 0.0}, "lowest_empty_state_shares": {"O": 0.42, "Si": 0.0, "Hf": 0.58, "P": 0.0, "B": 0.0}, "threshold_shift_V": -1.653, "largest_force_left_eV_per_angstrom": 0.153, "dopants": {"B": {"effective_coordination_number": 2.99, "oxygen_bond_angstrom": 1.371, "share_of_its_oxygens_on_Si": 0.33, "share_of_its_oxygens_on_Hf": 0.58}, "P": {"effective_coordination_number": 3.9, "oxygen_bond_angstrom": 1.537, "share_of_its_oxygens_on_Si": 0.25, "share_of_its_oxygens_on_Hf": 0.62}}, "Si_O_Si_bridges": 43, "oxygens_on_one_Si": 10, "O_O_bonds": 0}, "structure_from_the_learned_potentials": {"cell_angstrom": [10.5, 10.5, 29.0], "elements": "O O Si O O O O O O Si Si Si Si O O Si O Si O O O Si Si O O Si O O Si O O O O Si O Si Si O O Si O O O O O O O O Si O O O Si O O O O Si Si Si Si O Si Si O O O O O Si O O Hf O O Hf O Hf Hf O O O Hf Hf O O Hf O Hf O Hf O O O Hf O Hf O O O O O Hf O O O O O O O O O O O O O O O O Hf O O Hf Hf O O O Hf O O Hf Hf O O O Hf O O Hf Hf O Hf Hf Hf O P B B P B B O O O O O O O O P O O O P O O O O", "tags": "110010010100100011101110111010101001111001101001011001010110000100111010212121212121211122222212111112212222111211112111111211222211222212212122111111111111111111111111", "positions_angstrom": [[8.483, 5.055, 11.822], [4.269, 8.607, 9.718], [0.344, 5.976, 6.043], [9.718, 9.804, 5.231], [2.94, 2.25, 8.522], [4.152, 6.838, 7.73], [7.251, 0.693, 5.116], [0.164, 4.535, 10.535], [0.529, 8.757, 7.35], [6.763, 10.106, 11.223], [0.458, 9.596, 8.722], [3.5, 6.407, 6.303], [6.02, 7.245, 12.475], [6.832, 5.11, 6.593], [0.654, 3.058, 7.774], [5.507, 4.121, 6.461], [6.8, 10.308, 9.611], [9.619, 9.56, 11.305], [8.303, 5.337, 9.119], [6.113, 8.684, 7.735], [1.115, 2.395, 10.346], [4.21, 3.078, 9.137], [8.919, 7.435, 13.285], [4.323, 5.068, 5.846], [9.494, 8.052, 11.906], [2.843, 8.221, 10.413], [4.896, 7.292, 13.647], [5.189, 3.599, 7.969], [1.348, 2.035, 8.778], [5.562, 2.706, 5.589], [7.427, 6.824, 13.195], [8.28, 10.356, 7.319], [5.688, 0.538, 12.001], [6.818, 10.139, 8.002], [4.544, 0.043, 5.199], [2.046, 10.182, 12.2], [3.048, 3.757, 13.131], [6.37, 8.615, 11.692], [9.677, 9.4, 9.687], [5.759, 1.071, 5.753], [3.595, 9.379, 7.35], [5.455, 6.269, 11.262], [4.912, 2.088, 10.185], [9.48, 6.137, 6.972], [3.036, 0.65, 11.371], [8.721, 3.647, 7.323], [3.735, 7.748, 5.341], [1.693, 8.95, 9.562], [0.486, 8.895, 5.716], [8.452, 3.038, 10.733], [8.297, 10.403, 11.708], [1.92, 6.02, 6.52], [4.563, 8.34, 8.154], [6.611, 3.393, 12.585], [1.916, 9.595, 5.271], [3.81, 4.367, 10.045], [0.292, 7.362, 5.146], [3.983, 5.614, 11.056], [4.439, 1.471, 11.597], [8.717, 0.44, 5.847], [3.476, 9.358, 5.721], [0.119, 4.393, 5.564], [10.071, 3.192, 6.558], [9.043, 4.566, 10.346], [9.642, 1.796, 5.846], [0.574, 0.648, 8.346], [2.84, 6.619, 10.5], [2.643, 8.707, 11.939], [3.995, 2.521, 12.745], [8.234, 5.179, 7.46], [9.072, 3.014, 13.218], [5.866, 0.78, 7.349], [6.468, 5.932, 22.358], [9.406, 8.347, 16.572], [4.72, 7.046, 22.067], [3.884, 6.288, 15.009], [6.467, 4.559, 23.83], [3.759, 5.047, 19.209], [1.221, 3.269, 23.458], [6.564, 0.421, 20.22], [2.97, 4.56, 23.829], [3.775, 3.108, 19.591], [8.22, 8.519, 23.454], [3.493, 3.087, 16.64], [1.222, 9.774, 21.871], [1.536, 10.177, 16.144], [9.74, 6.899, 18.061], [10.407, 3.073, 19.405], [2.968, 5.932, 22.355], [2.969, 9.809, 23.83], [9.969, 0.686, 22.354], [9.969, 4.562, 23.83], [2.97, 2.119, 23.884], [6.47, 7.369, 23.883], [0.293, 1.149, 18.704], [1.221, 4.523, 21.874], [9.774, 3.167, 15.094], [9.669, 8.185, 19.664], [3.344, 8.552, 19.489], [3.152, 1.437, 15.478], [3.001, 4.834, 17.418], [8.218, 4.524, 21.875], [8.22, 3.268, 23.457], [1.288, 9.905, 18.84], [9.97, 2.121, 23.882], [2.968, 7.368, 23.88], [4.72, 1.797, 22.067], [9.97, 7.372, 23.882], [3.949, 7.67, 16.569], [1.236, 7.449, 18.127], [8.898, 0.106, 18.076], [8.218, 9.773, 21.87], [7.77, 6.422, 17.55], [5.486, 5.838, 18.734], [0.776, 1.693, 14.738], [2.276, 1.954, 18.206], [8.219, 7.048, 22.066], [2.618, 6.244, 20.257], [3.283, 0.842, 20.13], [2.701, 9.067, 17.468], [4.282, 10.203, 17.769], [6.481, 8.654, 19.022], [6.872, 4.466, 17.152], [6.469, 0.683, 22.357], [10.094, 4.873, 17.616], [5.627, 5.772, 16.042], [9.969, 9.812, 23.823], [1.22, 8.519, 23.454], [4.719, 9.77, 21.873], [1.221, 1.8, 22.067], [8.206, 9.705, 19.804], [1.442, 8.131, 20.026], [4.72, 4.521, 21.872], [6.47, 2.119, 23.883], [6.47, 9.81, 23.829], [4.72, 8.516, 23.456], [9.738, 5.552, 19.856], [8.219, 1.8, 22.066], [2.969, 0.683, 22.358], [5.956, 7.373, 17.432], [1.219, 7.049, 22.065], [4.854, 9.948, 19.642], [9.968, 5.934, 22.358], [4.72, 3.268, 23.456], [10.063, 6.605, 14.02], [9.572, 4.268, 18.965], [8.999, 0.702, 16.87], [3.112, 1.967, 19.347], [1.883, 0.711, 15.061], [0.679, 5.972, 14.567], [0.968, 3.533, 11.094], [3.606, 5.18, 12.587], [3.269, 4.079, 14.748], [1.886, 6.572, 14.718], [5.343, 3.148, 17.107], [0.461, 4.676, 14.958], [0.472, 10.303, 11.837], [8.096, 3.871, 18.756], [9.801, 0.515, 20.293], [8.014, 3.551, 12.219], [1.595, 3.638, 12.33], [8.505, 0.102, 15.741], [8.055, 3.764, 15.796], [8.352, 9.018, 15.701], [2.228, 10.389, 13.796], [8.676, 8.79, 14.222], [6.935, 8.655, 16.072], [9.805, 1.799, 16.862]]}, "structure_after_r2SCAN": {"cell_angstrom": [10.5, 10.5, 29.0], "elements": "O O Si O O O O O O Si Si Si Si O O Si O Si O O O Si Si O O Si O O Si O O O O Si O Si Si O O Si O O O O O O O O Si O O O Si O O O O Si Si Si Si O Si Si O O O O O Si O O Hf O O Hf O Hf Hf O O O Hf Hf O O Hf O Hf O Hf O O O Hf O Hf O O O O O Hf O O O O O O O O O O O O O O O O Hf O O Hf Hf O O O Hf O O Hf Hf O O O Hf O O Hf Hf O Hf Hf Hf O P B B P B B O O O O O O O O P O O O P O O O O", "tags": "110010010100100011101110111010101001111001101001011001010110000100111010212121212121211122222212111112212222111211112111111211222211222212212122111111111111111111111111", "positions_angstrom": [[8.32, 5.01, 11.746], [4.248, 8.59, 9.714], [0.344, 5.976, 6.043], [9.718, 9.804, 5.231], [2.94, 2.197, 8.434], [4.152, 6.838, 7.73], [7.251, 0.693, 5.116], [-0.002, 4.428, 10.451], [0.529, 8.757, 7.35], [6.673, 10.112, 11.215], [0.458, 9.596, 8.722], [3.5, 6.407, 6.303], [5.746, 7.258, 12.384], [6.832, 5.11, 6.593], [0.654, 3.058, 7.774], [5.507, 4.121, 6.461], [6.742, 10.322, 9.603], [9.532, 9.484, 11.278], [8.236, 5.426, 9.08], [6.113, 8.684, 7.735], [1.121, 2.37, 10.306], [4.162, 3.064, 9.086], [8.564, 7.444, 13.262], [4.323, 5.068, 5.846], [9.321, 8.002, 11.932], [2.809, 8.222, 10.385], [4.574, 7.319, 13.494], [5.189, 3.599, 7.969], [1.359, 2.019, 8.744], [5.562, 2.706, 5.589], [7.122, 6.743, 13.09], [8.28, 10.356, 7.319], [5.638, 0.598, 11.992], [6.818, 10.139, 8.002], [4.544, 0.043, 5.199], [1.985, 10.162, 12.127], [2.842, 3.761, 13.066], [6.204, 8.64, 11.665], [9.664, 9.317, 9.659], [5.759, 1.071, 5.753], [3.595, 9.379, 7.35], [5.248, 6.297, 11.134], [4.835, 2.114, 10.176], [9.48, 6.137, 6.972], [3.004, 0.587, 11.276], [8.721, 3.647, 7.323], [3.735, 7.748, 5.341], [1.71, 9.017, 9.544], [0.486, 8.895, 5.716], [8.114, 3.089, 10.484], [8.226, 10.361, 11.655], [1.92, 6.02, 6.52], [4.563, 8.34, 8.154], [6.214, 3.551, 12.249], [1.916, 9.595, 5.271], [3.641, 4.36, 9.909], [0.292, 7.362, 5.146], [3.804, 5.595, 10.929], [4.35, 1.486, 11.581], [8.717, 0.44, 5.847], [3.476, 9.358, 5.721], [0.119, 4.393, 5.564], [10.071, 3.192, 6.558], [8.897, 4.553, 10.271], [9.642, 1.796, 5.846], [0.574, 0.648, 8.346], [2.68, 6.625, 10.371], [2.589, 8.677, 11.92], [3.783, 2.505, 12.71], [8.234, 5.179, 7.46], [8.578, 2.81, 12.941], [5.866, 0.78, 7.349], [5.637, 6.183, 22.062], [8.753, 8.612, 16.444], [3.888, 7.296, 21.771], [3.438, 6.371, 14.84], [5.636, 4.81, 23.534], [3.203, 5.223, 19.124], [0.389, 3.519, 23.162], [5.775, 0.678, 19.938], [2.139, 4.81, 23.533], [3.329, 3.154, 18.941], [7.388, 8.77, 23.158], [3.073, 3.251, 16.624], [0.39, 10.025, 21.575], [0.994, 10.194, 15.82], [9.058, 7.117, 17.854], [9.783, 3.304, 19.188], [2.137, 6.183, 22.06], [2.137, 10.06, 23.534], [9.138, 0.936, 22.058], [9.138, 4.813, 23.535], [2.138, 2.369, 23.589], [5.638, 7.619, 23.587], [-0.422, 1.359, 18.473], [0.389, 4.774, 21.578], [9.346, 3.108, 14.752], [8.928, 8.424, 19.421], [2.592, 8.773, 19.269], [2.395, 1.749, 15.398], [2.638, 5.077, 17.223], [7.386, 4.774, 21.579], [7.388, 3.519, 23.162], [0.539, 10.118, 18.556], [9.138, 2.371, 23.586], [2.137, 7.619, 23.584], [3.888, 2.048, 21.772], [9.138, 7.622, 23.586], [3.405, 7.828, 16.354], [0.545, 7.658, 17.894], [8.096, 0.42, 17.8], [7.386, 10.024, 21.574], [7.147, 6.564, 17.327], [4.806, 6.218, 18.752], [0.176, 1.515, 14.272], [1.489, 2.188, 17.974], [7.387, 7.299, 21.77], [1.893, 6.405, 19.969], [2.49, 1.086, 19.879], [2.036, 9.138, 17.226], [3.486, 10.453, 17.529], [5.746, 8.917, 18.756], [6.469, 4.554, 16.737], [5.637, 0.934, 22.061], [9.506, 5.119, 17.417], [5.113, 5.89, 15.903], [9.137, 10.062, 23.528], [0.389, 8.769, 23.158], [3.887, 10.021, 21.577], [0.389, 2.051, 21.771], [7.426, 9.978, 19.523], [0.669, 8.396, 19.786], [3.889, 4.772, 21.576], [5.639, 2.369, 23.588], [5.638, 10.06, 23.533], [3.888, 8.767, 23.16], [9.025, 5.765, 19.649], [7.388, 2.05, 21.77], [2.137, 0.934, 22.062], [5.344, 7.503, 17.274], [0.387, 7.299, 21.769], [4.094, 10.167, 19.376], [9.137, 6.185, 22.062], [3.889, 3.518, 23.16], [9.571, 6.618, 14.18], [8.954, 4.489, 18.736], [8.35, 0.878, 16.57], [2.41, 2.129, 19.005], [1.382, 0.788, 14.822], [0.251, 5.924, 14.473], [0.837, 3.482, 11.044], [3.386, 5.151, 12.432], [2.995, 4.194, 14.643], [1.442, 6.552, 14.543], [4.993, 3.247, 16.763], [0.09, 4.576, 14.709], [0.402, 10.209, 11.783], [7.508, 4.028, 18.454], [9.008, 0.751, 20.016], [7.643, 3.552, 11.968], [1.375, 3.618, 12.302], [7.869, 0.268, 15.44], [7.671, 3.878, 15.399], [7.718, 9.185, 15.491], [2.144, 10.531, 13.692], [8.147, 8.842, 14.059], [6.305, 8.807, 15.838], [9.283, 1.888, 16.531]]}, "run_times": ["melt and quench of 2 cells with the learned potential PET-MAD, 64 runs (168 atoms): 2,124 to 6,098 s each on 4 vCPUs (AMD EPYC, Intel Xeon).", "r²SCAN relaxation, 128 runs (168 atoms): 118 to 1,279 s each on 16 vCPUs (AMD EPYC, Intel Xeon).", "HSE06 single point, 4 runs (168 atoms): 417 to 1,063 s each on 16 vCPUs (AMD EPYC, Intel Xeon)."]}